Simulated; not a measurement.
{"formula": "Sc", "space_group": "P6_3/mmc", "property": "relaxed structure and ground state", "method": {"name": "PBE0", "program": "dft", "in_general": "The crystal is relaxed with density functional theory in a plane-wave PAW code, using PBE0, a hybrid functional with a quarter of exact exchange, with spin. DFT starts from a learned potential's guess (PET-MAD or PET-OMat) where that lies near the starting structure, and from the starting structure too where the guess goes far. A few collinear magnetic orders are tried wherever a moment survives, and the relaxation keeps the starting symmetry unless such an order lowers it. All this is at 0 K, for perfectly ordered crystals, without zero-point energy, spin–orbit coupling, a Hubbard U or long-range dispersion forces. Here r²SCAN relaxes each crystal first and searches its magnetic orders. PBE0 then relaxes it again on a coarser k-mesh, and its energy is corrected to the usual mesh by the change that r²SCAN shows between the two. In HSE06, where we tested it, that leaves an error of about 2 meV per atom in an insulator, and up to 20 in a metal. Where both functionals give a crystal no moments and a gap of over 0.15 eV, and r²SCAN shows that the coarser mesh displaces its structure, that is corrected in the same way.", "caveats": ["In a magnetic alloy or element, PBE0 has several states of the d orbitals, and one of lower symmetry may lie below this one. In our tests in HSE06 one did in four of eight such metals, by 0.04 to 0.21 eV per atom. Opposed spins can themselves lower the symmetry and reach such a state, so the difference between the two orders may be off by as much."]}, "notes": ["In a magnetic alloy or element, PBE0 has several states of the d orbitals, and one of lower symmetry may lie below this one. In our tests in HSE06 one did in four of eight such metals, by 0.04 to 0.21 eV per atom. Opposed spins can themselves lower the symmetry and reach such a state, so the difference between the two orders may be off by as much.", "PBE0 began from r²SCAN's result, and ran on a coarser k-mesh. Its energy is corrected to the usual mesh by the change that r²SCAN shows between the two, which in a metal leaves it uncertain by 5 to 20 meV per atom."], "values": {"volume_Å3_per_atom": 25.03, "density_g_per_cm3": 2.98, "formation_energy_eV_per_atom": 0.0, "band_gap_eV": 0.0, "magnetic_order": "ferromagnetic", "net_spin_moment_μB_per_formula_unit": 0.73, "largest_atomic_spin_moment_μB": 0.48}, "structure": {"cell": {"a": 3.291, "c": 5.337}, "sites": [["Sc", "2c", "1/3", "2/3", 0.25]], "relaxed_in": "PBE0", "starting_structure": "a measured one from the Crystallography Open Database", "before_relaxation": {"space_group": "P6_3/mmc", "cell": {"a": 3.309, "c": 5.268}, "sites": [["Sc", "2c", "1/3", "2/3", 0.25]]}}, "measured": ["Measured at an unlisted temperature: a = 3.309 Å and c = 5.268 Å (Saw et al., Physical Review B, 1983; COD 9011704). The relaxed volume is 0.2% larger."], "notes_on_the_results": {"notes": ["Relaxed Sc: space group P6_3/mmc, 2 atoms in the primitive cell, 25.03 Å³ per atom, 2.98 g/cm³", "Neighbours: Sc has 12 Sc (6 at 3.28 and 6 at 3.29 Å) [anticuboctahedron].", "Formation energy: 0.000 eV per atom, from hcp Sc (space group P6_3/mmc, ferromagnetic in the lowest state that our search found in PBE0, unlike the real metal).", "Magnetism: ferromagnetic, with a net moment of 0.73 μB per formula unit (μ₀M = 0.338 T). The moments within atomic spheres, whose radii are about 0.4 of each atom's shortest bond and so grow with it, are Sc 0.48 μB. r²SCAN searched the magnetic orders from eight collinear starts, and its best with opposed spins was then relaxed in PBE0 too. In PBE0 that lies 14.7 meV per Sc above parallel spins, give or take 20 on these k-meshes, which is too little to rank them. In r²SCAN itself, the best order with opposed spins lies 13.5 meV per Sc above parallel spins.", "r²SCAN had relaxed the crystal to 24.95 Å³ per atom.", "Band gap (PBE0): none, so it is a metal."]}, "run_times": {"this_calculation": ["r²SCAN single point, 12 runs: from 2 s (2 atoms, 245 k-points, spin-polarised) to 22 s (4 atoms, 576 k-points, spin-polarised) on 4 vCPUs, summing to 2.1 min.", "r²SCAN single point, 3 runs (spin-polarised): from 18 s (4 atoms, 784 k-points, light settings) to 37 s (8 atoms, 384 k-points, light settings) on 16 vCPUs, summing to 85 s.", "r²SCAN relaxation (2 atoms, 2,250 k-points, spin-polarised, 4 steps): 19 s on 4 vCPUs (AMD EPYC).", "r²SCAN relaxation, 4 runs (spin-polarised): from 12 s (4 atoms, 484 k-points, 4 steps) to 18 s (4 atoms, 2,800 k-points, 3 steps) on 16 vCPUs, summing to 60 s.", "PBE0 single point, 2 runs (spin-polarised): 2.7 min (2 atoms, 1,152 k-points) and 2.9 min (4 atoms, 576 k-points) on 16 vCPUs.", "PBE0 relaxation, 2 runs (spin-polarised): 4.6 min (2 atoms, 1,152 k-points, 3 steps) and 9.1 min (4 atoms, 576 k-points, 4 steps) on 16 vCPUs (Intel Xeon).", "Together these used 6.0 vCPU-hours."]}}